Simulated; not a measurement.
{"material": "amorphous Co₄₇Fe₃₄B₁₉", "nominal_atomic_percent": {"B": 19.0, "Co": 47.0, "Fe": 34.0}, "how_its_cells_were_made": "The learned potential PET-OMat-S 1.0 cooled 4 melts of about 100 atoms (starting temperature 2400 to 2700 K) at 67 to 75 K/ps, with its pressure corrected to DFT's, to 45% of their starting temperature, and then to 300 K in a few ps. VASP, in r²SCAN at one k-point, with collinear spin from a ferromagnetic start, then relaxed each glass's atoms and volume at 0 K. So fast a quench leaves more disorder than a real glass has, and the composition may really crystallise or unmix.", "cell": "Number 2 of 4. One cell's values scatter about the glass's.", "atoms_in_the_cell": {"B": 19, "Co": 47, "Fe": 34}, "structure": {"method": "A learned potential's quench, relaxed in r²SCAN by VASP.", "cubic_cell_side_angstrom": 10.073, "positions_angstrom": {"B": [[1.48, 8.13, 6.57], [4.22, 5.49, 6.67], [5.73, 5.76, 5.77], [7.49, 5.19, 2.56], [4.51, 8.53, 5.76], [0.4, 4.77, 4.91], [6.68, 6.04, 8.68], [2.04, 2.98, 1.46], [0.58, 6.56, 0.05], [5.07, 0.22, 9.86], [8.85, 5.16, 5.36], [6.54, 2.7, 8.96], [5.8, 7.67, 1.57], [1.61, 3.91, 7.58], [7.88, 2.19, 7.91], [8.29, 9.73, 9.87], [9.25, 2.07, 2.08], [3.82, 10.0, 4.66], [8.27, 6.83, 4.98]], "Co": [[3.58, 3.59, 7.19], [9.89, 2.79, 8.27], [7.95, 1.1, 6.03], [5.91, 2.26, 6.93], [2.9, 7.46, 2.44], [0.6, 4.79, 9.23], [2.26, 3.07, 9.38], [9.3, 5.82, 3.5], [4.23, 9.03, 1.17], [3.28, 9.74, 9.14], [1.34, 9.29, 8.2], [6.38, 7.63, 5.07], [7.9, 3.6, 6.35], [7.4, 9.01, 6.58], [7.97, 4.22, 8.82], [0.85, 3.61, 3.16], [2.52, 8.38, 4.87], [1.08, 1.32, 2.23], [5.7, 1.99, 0.65], [5.06, 1.05, 2.98], [7.06, 5.13, 4.54], [6.55, 2.43, 4.54], [3.89, 3.59, 0.95], [8.87, 8.69, 4.57], [7.56, 3.68, 1.13], [1.68, 9.35, 1.02], [8.06, 7.92, 0.88], [3.28, 1.26, 0.85], [0.8, 1.02, 9.77], [3.3, 7.65, 7.42], [5.52, 7.07, 7.27], [5.58, 4.35, 9.73], [1.83, 5.22, 1.22], [1.06, 6.77, 8.1], [5.87, 4.54, 7.45], [10.01, 4.83, 6.94], [3.38, 4.82, 3.16], [9.92, 8.49, 9.69], [4.76, 4.14, 5.0], [0.24, 6.94, 5.52], [5.47, 6.15, 3.07], [7.68, 6.13, 6.81], [5.59, 0.18, 5.49], [3.23, 2.5, 3.13], [6.8, 0.62, 8.77], [0.41, 9.82, 5.9], [7.33, 1.64, 2.39]], "Fe": [[8.85, 6.36, 9.01], [3.05, 9.95, 6.61], [0.35, 7.44, 1.86], [4.01, 1.93, 5.52], [7.3, 8.19, 8.74], [9.21, 9.92, 1.72], [1.79, 1.66, 7.44], [7.11, 9.88, 3.79], [9.23, 5.39, 1.2], [8.34, 1.75, 0.06], [0.81, 9.06, 3.47], [4.34, 1.87, 8.66], [2.18, 5.71, 6.27], [1.77, 1.15, 4.65], [5.02, 7.63, 9.52], [6.56, 9.72, 1.2], [0.11, 3.18, 0.71], [8.5, 3.49, 3.57], [9.99, 2.51, 5.81], [9.34, 1.09, 3.97], [5.69, 3.76, 2.62], [2.11, 3.57, 5.26], [3.98, 6.61, 4.87], [3.3, 5.39, 8.75], [1.58, 6.12, 3.74], [5.17, 9.46, 7.72], [4.98, 8.59, 3.43], [2.93, 10.02, 2.86], [4.24, 5.95, 1.09], [9.37, 8.09, 7.28], [7.52, 7.38, 2.96], [2.47, 7.44, 9.95], [6.79, 6.0, 0.7], [9.25, 0.44, 7.99]]}}, "density": {"method": "The volume that VASP's r²SCAN gave after the learned potential's quench.", "known_error": "Against 31 measured amorphous metals it was 3% high on average, and its root-mean-square error in a change was 9%.", "g_per_cm3": 7.92}}